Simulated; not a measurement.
{"formula": "HfNbMo", "space_group": "Imma", "property": "relaxed structure and formation energy", "method": {"name": "r²SCAN", "program": "dft", "known_error": "On alloys and other crystals with few anions or none in our tests, it missed measured formation enthalpies by 0.05 eV per atom and volumes by 1.5% on average. Its competing phases and elements may have used one too. Put on one zero, their energies agreed within 0.13 meV per atom in nine of ten, but about one magnetic run in fifty ended in another state."}, "notes": ["A learned potential took the relaxation's first steps, and DFT finished it. No distortion of lower symmetry was looked for, except any that an order of spins or orbitals brings, so the crystal may be unstable against one.", "The values with spin–orbit coupling rest on a further run, with no atom moved. All the others leave it out.", "The hull is built from a list of measured and predicted phases of these elements, in the same method. Most of those were relaxed by a learned potential and then loosely by DFT, which in a few left the potential's cell as it was.", "In our tests the cohesive energies of 22 transition metals missed by 0.4 eV per atom on average, and a compound carries its elements' errors in proportion.", "The states at the Fermi level are averaged over about 0.1 eV.", "The formation energy is relative to hcp Hf, bcc Nb and bcc Mo.", "Our list of phases has no other structure of this formula, so none was compared."], "values": {"formation_energy_eV_per_atom": -0.092, "energy_above_hull_meV_per_atom": 5, "cohesive_energy_eV_per_atom": 6.23, "band_gap_eV": 0.0, "states_at_fermi_level_per_eV_per_atom": 0.92, "unenhanced_sommerfeld_coefficient_mJ_per_K2_per_mol_of_atoms": 2.18, "density_g_per_cm3": 10.81, "volume_Å3_per_atom": 18.8, "magnetic_order": "none", "formation_energy_with_spin_orbit_eV_per_atom": -0.094, "band_gap_with_spin_orbit_eV": 0.0, "states_at_fermi_level_with_spin_orbit_per_eV_per_atom": 0.93, "dimensions_of_bonding": 3, "is_polar": false, "nearest_neighbours_Å": {"Mo–Mo": 2.67, "Nb–Mo": 2.71, "Hf–Mo": 3.15}, "neighbours": {"Hf": "6 Mo (2 at 3.15 and 4 at 3.22 Å), 6 Nb (4 at 3.15 and 2 at 3.19 Å) and 4 Hf (2 at 3.30 and 2 at 3.35 Å)", "Nb": "4 Mo at 2.71 Å, 2 Nb at 2.76 Å and 6 Hf (4 at 3.15 and 2 at 3.19 Å) [icosahedron]", "Mo": "2 Mo at 2.67 Å, 4 Nb at 2.71 Å and 6 Hf (2 at 3.15 and 4 at 3.22 Å) [icosahedron]"}, "lowest_mixture_of_other_formulas": [{"formula": "Nb2Mo", "space_group": "I4/mmm", "share_of_atoms": 0.4, "formation_energy_eV_per_atom": -0.1, "structure_is_from": "Alexandria"}, {"formula": "Hf2NbMo3", "space_group": "R-3m", "share_of_atoms": 0.4, "formation_energy_eV_per_atom": -0.143, "structure_is_by_analogy": true}, {"formula": "Hf", "share_of_atoms": 0.2}], "energy_above_that_mixture_meV_per_atom": 5}, "structure": {"cell": {"a": 5.348, "b": 5.528, "c": 7.633}, "sites": [["Hf", "4e", 0, 0.25, 0.6238], ["Nb", "4a", 0, 0, 0], ["Mo", "4c", 0.25, 0.25, 0.25]], "relaxed_in": "r²SCAN", "before_relaxation": {"source": "a calculated one from the Alexandria database", "space_group": "Imma", "cell": {"a": 5.367, "b": 5.551, "c": 7.658}, "sites": [["Hf", "4e", 0, 0.25, 0.6235], ["Nb", "4a", 0, 0, 0], ["Mo", "4c", 0.25, 0.25, 0.25]]}}, "notes_on_the_results": {"notes": ["The relaxed crystal is itself among the listed phases, one from Alexandria.", "No lower state came from starting with parallel or opposed spins."]}, "run_times": {"relaxation_and_ground_state": ["The learned potential PET-MAD, first guess at the structure, which DFT may not use (6 atoms): 12 s on 4 vCPUs (Intel Xeon).", "r²SCAN single point, 15 runs: from 9 s (6 atoms, 320 k-points, light settings) to 36 s (12 atoms, 150 k-points, spin-polarised, light settings) on 4 vCPUs (AMD EPYC), summing to 4.5 min.", "r²SCAN single point, 3 runs (spin-polarised, light settings): from 14 s (12 atoms, 160 k-points) to 17 s (6 atoms, 300 k-points) on 16 vCPUs (AMD EPYC), summing to 46 s.", "r²SCAN relaxation (6 atoms, 7×7×7 k-mesh, 5 steps): 17 s on 4 vCPUs (AMD EPYC).", "r²SCAN single point with band energies (6 atoms, 400 k-points, bands at 280 k-points): 9 s on 16 vCPUs (AMD EPYC).", "r²SCAN single point with density of states (6 atoms, 192 k-points, 1,536-point k-mesh for the density of states): 19 s on 4 vCPUs (AMD EPYC).", "r²SCAN+SOC single point with density of states (6 atoms, 192 k-points, 1,536-point k-mesh for the density of states): 26 s on 16 vCPUs (AMD EPYC).", "Together these used 43 vCPU-minutes."]}}